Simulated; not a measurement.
{"formula": "LiH4IO6·H2O", "space_group": "P-1", "property": "relaxed structure and formation energy", "method": {"name": "r²SCAN+rVV10", "program": "dft", "known_error": "On molecular and organic crystals with hydrogen in our tests, none with a Hubbard U, it put 14 formation energies 0.1 eV per atom below their measured enthalpies, and made volumes 5% too small, on average. Its competing phases and elements may have used any of our builds. Put on one zero, their energies agreed within 0.13 meV per atom in nine of ten, but about one magnetic run in fifty ended in another state."}, "notes": ["The values with spin–orbit coupling rest on a further run, with no atom moved. All the others leave it out.", "The hull is built from a list of measured and predicted phases of these elements, in the same method. Most of those were relaxed by a learned potential and then loosely by DFT, which in a few left the potential's cell as it was.", "The formation energy leaves out zero-point energy, which matters with so much hydrogen.", "A label such as H1 counts that element's sites, in the structure's order.", "The formation energy is relative to bcc Li, H₂ molecules, solid I₂ and O₂ molecules.", "Our list of phases has no other structure of this formula, so none was compared.", "The gap in r²SCAN+rVV10 is typically 20 to 30% too narrow, by our tests."], "values": {"formation_energy_eV_per_atom": -0.975, "energy_above_hull_meV_per_atom": 20, "cohesive_energy_eV_per_atom": 3.44, "band_gap_eV": 3.39, "gap_is_direct": true, "least_direct_gap_eV": 3.39, "density_g_per_cm3": 3.19, "volume_Å3_per_atom": 8.75, "magnetic_order": "none", "formation_energy_with_spin_orbit_eV_per_atom": -0.969, "band_gap_with_spin_orbit_eV": 3.39, "least_direct_gap_with_spin_orbit_eV": 3.39, "dimensions_of_bonding": 1, "is_polar": false, "nearest_neighbours_Å": {"H–O": 0.97, "I–O": 1.8, "Li–O": 1.98}, "neighbours": {"Li": "6 O at 1.98 to 2.28 Å [LiO₆ octahedron, uneven bonds, angles 70 to 104°]", "H1, H3, H5 and H6": "1 O at 0.98 to 1.01 Å, facing 1 O at 1.60 to 1.72 Å (O–H···O 163 to 178°)", "H2 and H4": "1 O at 0.97 to 0.99 Å, facing 1 O at 1.76 to 1.97 Å (O–H···O 154 to 166°)", "I": "6 O at 1.80 to 1.94 Å [IO₆ octahedron, angles 85 to 93°]", "O1 and O7": "1 H at 1.00 to 1.01 Å and 1 I at 1.92 to 1.94 Å", "O2": "2 H at 0.97 and 0.98 Å (107° apart) and 2 Li at 1.98 and 2.02 Å (Li–O–Li 92°)", "O3 and O4": "1 H at 0.99 Å, 1 I at 1.92 to 1.93 Å and 1 Li at 2.09 to 2.19 Å", "O5": "1 H at 1.70 Å (bonded to another atom), 1 I at 1.80 Å and 2 Li at 2.10 and 2.28 Å", "O6": "2 H at 1.60 and 1.63 Å (bonded to other atoms) and 1 I at 1.82 Å"}, "shortest_distances_of_other_pairs_Å": {"Li–Li": 2.88}, "lowest_mixture_of_other_formulas": [{"formula": "H2O", "space_group": "R-3", "share_of_atoms": 0.6, "formation_energy_eV_per_atom": -1.067, "structure_is_from": "the Materials Project"}, {"formula": "LiIO3", "space_group": "P6_3", "share_of_atoms": 0.333, "formation_energy_eV_per_atom": -1.052, "structure_is_from": "the Materials Project"}, {"formula": "O2", "space_group": "C2/m", "share_of_atoms": 0.067, "formation_energy_eV_per_atom": -0.068, "structure_is_from": "the Materials Project"}], "energy_above_that_mixture_meV_per_atom": 20}, "structure": {"cell": {"a": 5.538, "b": 5.683, "c": 9.536, "alpha": 101.06, "beta": 95.65, "gamma": 114.56}, "sites": [["Li", "2i", 0.2512, 0.2321, 0.0107], ["H", "2i", 0.139, 0.9168, 0.4171], ["H", "2i", 0.1777, 0.8604, 0.1464], ["H", "2i", 0.2164, 0.7633, -0.0109], ["H", "2i", 0.2014, 0.5445, 0.2832], ["H", "2i", 0.3136, 0.9514, 0.7348], ["H", "2i", 0.4466, 0.704, 0.5609], ["I", "2i", 0.3314, 0.3879, 0.7143], ["O", "2i", 0.0611, 0.7693, 0.3251], ["O", "2i", 0.1484, 0.8754, 0.0473], ["O", "2i", 0.2786, 0.428, 0.2372], ["O", "2i", 0.3229, 0.1099, 0.8043], ["O", "2i", 0.3356, 0.5634, 0.8934], ["O", "2i", 0.335, 0.1959, 0.5393], ["O", "2i", 0.3259, 0.6719, 0.6344]], "relaxed_in": "r²SCAN+rVV10", "before_relaxation": {"source": "a measured one from the Crystallography Open Database", "space_group": "P-1", "cell": {"a": 5.647, "b": 5.744, "c": 9.703, "alpha": 101.37, "beta": 96.37, "gamma": 114.72}, "sites": [["Li", "2i", 0.2492, 0.2348, 0.0064], ["H", "2i", 0.114, 0.882, 0.3951], ["H", "2i", 0.182, 0.86, 0.126], ["H", "2i", 0.19, 0.8, 0.004], ["H", "2i", 0.243, 0.551, 0.2592], ["H", "2i", 0.302, 0.988, 0.7414], ["H", "2i", 0.431, 0.691, 0.5802], ["I", "2i", 0.3306, 0.3861, 0.7138], ["O", "2i", 0.0516, 0.7581, 0.3313], ["O", "2i", 0.1522, 0.8769, 0.0451], ["O", "2i", 0.2876, 0.4454, 0.2292], ["O", "2i", 0.3041, 0.1025, 0.7973], ["O", "2i", 0.3345, 0.5591, 0.8908], ["O", "2i", 0.3363, 0.1998, 0.5412], ["O", "2i", 0.3489, 0.6779, 0.6421]]}}, "measured": ["Measured at an unlisted temperature: a = 5.647 Å, b = 5.744 Å, c = 9.703 Å, α = 101.37°, β = 96.37° and γ = 114.72° (Kraft and Jansen, Zeitschrift für anorganische und allgemeine Chemie 620, 805, 1994; COD 1536981). The relaxed volume is 4.0% smaller. In the measured cell, the relaxed fractional coordinates put every atom but H within 0.14 Å of its measured place, and every H within 0.35 Å. A measured place of H is often rough, above all where it was found with X-rays, which hardly see H and put it too near the atom that it is bonded to."], "notes_on_the_results": {"notes": ["DFT reaches this structure both by itself and after a learned potential has taken the relaxation's first steps. No distortion of lower symmetry was looked for, except any that an order of spins or orbitals brings, so the crystal may be unstable against one.", "Through its 6 O, Li shares edges with 2 Li and 2 I. Through its 6 O, I shares edges with 2 Li.", "The strongest bonds, judged by their lengths, form chains, and the shortest contact between those is H–O at 1.60 Å. Between atoms other than H it is O–O at 2.60 Å.", "No moments survive from a start with parallel spins.", "The band gap is direct, at Γ."]}, "run_times": {"relaxation_and_ground_state": ["The learned potential PET-MAD, first guess at the structure, which DFT may not use (30 atoms): 22 s on 4 vCPUs (AMD EPYC).", "r²SCAN+rVV10 single point, 3 runs (30 atoms): from 6 s (32 k-points) to 12 s (48 k-points, spin-polarised) on 16 vCPUs (AMD EPYC), summing to 27 s.", "r²SCAN+rVV10 relaxation, 4 runs (30 atoms): from 11 s (32 k-points, 5 steps) to 21 s (48 k-points, 9 steps) on 16 vCPUs (AMD EPYC), summing to 66 s.", "r²SCAN+rVV10 single point with band energies, 2 runs (30 atoms, 48 k-points): 7 s (bands at 7 k-points) and 13 s (bands at 144 k-points) on 16 vCPUs (AMD EPYC).", "r²SCAN+rVV10+SOC single point with band energies (30 atoms, 32 k-points, bands at 12 k-points): 17 s on 16 vCPUs (AMD EPYC).", "Together these used 36 vCPU-minutes."]}}